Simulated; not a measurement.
{"formula": "LiZnInF6", "space_group": "P4_2nm", "property": "electric field gradients and quadrupole couplings", "method": {"name": "r²SCAN", "program": "dft", "known_error": "In our tests on 74 crystals, 83 quadrupole couplings of various elements lay typically 10% from the measured ones, and within 25% four times in five, though small ones can be far off."}, "notes": ["The gradients are for atoms at rest. Vzz is the tensor's principal value of largest size. A coupling is the size of eQVzz/h, for the isotope's tabulated quadrupole moment Q (Stone, IAEA, INDC(NDS)-0833, 2021). A site's number counts its element's sites in the structure's order.", "Spin–orbit coupling is left out, which can move the gradients at and beside In. In our tests it moved some heavy elements' by next to nothing, and Bi's in Bi₂Se₃ by over half.", "The remaining notes are on the crystal's structure and ground state.", "The gap of a halide in r²SCAN is typically 25 to 35% too narrow, by our tests."], "values": {"sites": {"Li": {"Vzz_1e21_V_per_m2": -0.041, "asymmetry": 0.24, "isotope": "7Li", "quadrupole_coupling_size_MHz": 0.039, "highest_NQR_line_MHz": 0.02}, "Zn": {"Vzz_1e21_V_per_m2": 1.98, "asymmetry": 0.13, "isotope": "67Zn", "quadrupole_coupling_size_MHz": 5.83, "highest_NQR_line_MHz": 1.74}, "In": {"Vzz_1e21_V_per_m2": 4.81, "asymmetry": 0.73, "Vzz_axis": "at right angles to c", "isotope": "115In", "quadrupole_coupling_size_MHz": 89.9, "highest_NQR_line_MHz": 14.3}, "F1": {"Vzz_1e21_V_per_m2": 8.18, "asymmetry": 0.68}, "F2": {"Vzz_1e21_V_per_m2": -7.86, "asymmetry": 0.6}, "F3": {"Vzz_1e21_V_per_m2": 8.58, "asymmetry": 0.76}}}, "structure": {"cell": {"a": 4.764, "c": 9.446}, "sites": [["Li", "2a", 0, 0, 0], ["Zn", "2a", 0, 0, 0.331], ["In", "2a", 0, 0, 0.6652], ["F", "4c", 0.1918, 0.1918, 0.1654], ["F", "4c", 0.1983, 0.1983, 0.4952], ["F", "4c", 0.2005, 0.2005, 0.8329]], "relaxed_in": "r²SCAN", "starting_structure": "a calculated one from the Alexandria database"}, "ground_state": {"method": "r²SCAN", "program": "dft", "energy_above_hull_meV_per_atom": 6, "magnetic_order": "none"}, "notes_on_the_results": {"notes": ["By Löwdin's projections, In's p orbital along the axis of Vzz holds 0.31 electrons, and the two across it 0.34 each on average. These counts move charge from anions to cations, so they compare only between sites with like neighbours, and to about 0.03 electron. In our tests an imbalance of under 0.2 electron followed the gradient poorly."]}, "run_times": {"this_property": ["r²SCAN single point with electric field gradients (18 atoms, 192 k-points): 22 s on 4 vCPUs (Intel Xeon).", "r²SCAN single point (18 atoms, 192 k-points): 36 s on 4 vCPUs (Intel Xeon).", "Together these used 3.9 vCPU-minutes."]}}